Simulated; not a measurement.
{"formula": "SrAu2Al5", "space_group": "Immm", "property": "phonon-limited electrical resistivity", "method": {"name": "Harmonic phonons and their coupling to the electrons by linear response in r²SCAN, without spin–orbit coupling, and then the Boltzmann equation, whose result our own script scales to the converged plasma energy", "program": "dft", "known_error": "In our tests it gave 0.35 to 1.6 times the measured resistivities of 37 compounds, and typically 0.85 times."}, "notes": ["The mesh of phonons stands for a supercell 11 Å wide. The electrons' smearing of 0.4 eV, with which the phonons were calculated, can hide a weak charge-density wave. For the sums over the Fermi surface, the phonons and their coupling were interpolated onto a much denser mesh.", "The resistivity that is given without an axis is the inverse of the conductivity's mean over directions, the mean free path is a mean too, and the plasma energy a root mean square.", "Spin–orbit coupling is left out, which may matter with Au.", "In our tests on 20 superconductors, λ in r²SCAN was typically 1.5 times the value inferred from experiment."], "caution": "Some of these results are doubtful; see the notes after them.", "values": {"resistivity_300K_microohm_cm": 16, "resistivity_by_axis_300K_microohm_cm": {"a": 12, "b": 20, "c": 19}, "resistivity_rise_300K_percent_per_K": 0.37, "resistivity_77K_microohm_cm": 2.4, "resistivity_of_8nm_wire_along_best_of_three_axes_300K_microohm_cm": 29, "current_weighted_mean_free_path_300K_nm": 13, "drude_lifetime_300K_fs": 13, "electronic_thermal_conductivity_by_wiedemann_franz_300K_W_per_m_K": 46, "plasma_energy_eV": 4.9, "plasma_energy_by_axis_eV": {"a": 5.7, "b": 4.3, "c": 4.6}, "root_mean_square_fermi_speed_1e6_m_per_s": 0.82, "states_of_both_spins_at_fermi_level_per_eV_per_atom": 0.27, "electron_phonon_coupling_lambda": 0.36, "transport_electron_phonon_coupling": 0.35, "phonon_energy_below_which_half_of_the_transport_coupling_lies_meV": 19, "phonon_energy_below_which_half_of_the_resistivity_at_77K_lies_meV": 11}, "structure": {"cell": {"a": 4.172, "b": 7.441, "c": 10.063}, "sites": [["Sr", "2a", 0, 0, 0], ["Au", "4j", 0.5, 0, 0.2532], ["Al", "2d", 0.5, 0, 0.5], ["Al", "8l", 0, 0.1864, 0.3544]], "relaxed_in": "r²SCAN", "starting_structure": "a calculated one from the Open Quantum Materials Database"}, "ground_state": {"method": "r²SCAN", "program": "dft", "energy_above_hull_meV_per_atom": 14, "magnetic_order": "none"}, "notes_on_the_results": {"notes": ["In μΩ cm, the resistivity is 1207 times the transport coupling, λ_tr, over the square of the plasma energy in eV, times 0.94 for how fully 300 K excites the phonons, and times 0.98 for the rest: the current favours the states that scatter least, and the bands change within kT of the Fermi level. The rise with temperature and the value at 77 K are by Ziman's formula, which at 77 K lay 10 to 80% above the full Boltzmann equation in our tests.", "The wire is a square one along a, the best of three directions at right angles, whose walls scatter every electron diffusely. Wires in other directions may differ: in our two tests on cubic metals, they gave up to 7% more in NiAl, and about twice as much in ReO₃.", "The mean free path isn't scaled to the converged plasma energy, and its convergence with the mesh for the Fermi surface wasn't checked. With an eighth of the points on the mesh for the Fermi surface, the resistivity comes out 1% lower, and the wire's differs by under 1%. The full mesh's density of states is within 3% of the converged one. The phonons' own mesh wasn't refined. At q = (0, 0.5, 0.5) and q = (0.5, 0.5, 0) in the reciprocal axes of the cell that is given, where a distortion would double the primitive cell, the phonons are merely interpolated, so an instability there could be missed."]}, "run_times": {"this_property": ["r²SCAN single point, 2 runs (8 atoms): 9 s (72 k-points) and 30 s (576 k-points) on 4 vCPUs (Intel Xeon).", "r²SCAN relaxation (8 atoms, 288 k-points, 3 steps): 9 s on 16 vCPUs (Intel Xeon).", "r²SCAN DFPT electron–phonon coupling with its ground state, Boltzmann resistivity and Eliashberg equations (8 atoms, 432 k-points, 16-point q-mesh, 8,192-point fine k- and q-mesh): 21 min on 60 vCPUs (AMD EPYC).", "Together these used 21 vCPU-hours."]}}